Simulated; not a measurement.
{"formula": "Zr2Pd2Al", "space_group": "P4/mbm", "property": "electric field gradients and quadrupole couplings", "method": {"name": "r²SCAN", "program": "our DFT code", "known_error": "In our tests on 74 crystals, 83 quadrupole couplings of various elements lay typically 10% from the measured ones, and within 25% four times in five, though small ones can be far off."}, "notes": ["The gradients are for atoms at rest. Vzz is the tensor's principal value of largest size. A coupling is the size of eQVzz/h, for the isotope's tabulated quadrupole moment Q (Stone, IAEA, INDC(NDS)-0833, 2021).", "The gradient at Pd is what is left of large parts that cancel. In our repeats of gradients over 0.3 × 10²¹ V/m² that passed our other checks, our DFT code's and VASP's sizes differed by over a quarter at 3 of 36 sites of Pd and 12 of 55 of Pt."], "caution": "Some of these results are doubtful; see the notes after them.", "values": {"sites": {"Zr": {"Vzz_1e21_V_per_m2": 5.04, "asymmetry": 0.63, "isotope": "91Zr", "quadrupole_coupling_size_MHz": 21.4, "highest_NQR_line_MHz": 6.03}, "Pd": {"Vzz_1e21_V_per_m2": 12.6, "asymmetry": 0.04, "isotope": "105Pd", "quadrupole_coupling_size_MHz": 201, "highest_NQR_line_MHz": 60.4}, "Al": {"Vzz_1e21_V_per_m2": 1.81, "asymmetry": 0.0, "Vzz_axis": "along c", "isotope": "27Al", "quadrupole_coupling_size_MHz": 6.43, "highest_NQR_line_MHz": 1.93}}}, "structure": {"cell": {"a": 7.348, "c": 3.435}, "sites": [["Zr", "4g", 0.1734, 0.6734, 0], ["Pd", "4h", 0.3695, 0.8695, 0.5], ["Al", "2b", 0, 0, 0.5]], "relaxed_in": "r²SCAN", "starting_structure": "a calculated one from the Alexandria database"}, "ground_state": {"method": "r²SCAN", "program": "our DFT code", "energy_above_hull_meV_per_atom": 57, "magnetic_order": "none"}, "notes_on_the_results": {"notes": ["By Löwdin's projections, Al's p orbital along the axis of Vzz holds 0.74 electrons, and the two across it 0.90 each on average. These counts move charge from anions to cations, so they compare only between sites with like neighbours, and to about 0.03 electron. In our tests an imbalance of under 0.2 electron followed the gradient poorly.", "At Zr and Pd, a coarser mesh of k-points may change the gradient by up to a quarter, or by 0.04 × 10²¹ V/m² where it is small."]}, "run_times": {"this_property": ["Our DFT code, r²SCAN single point with electric field gradients (10 atoms, 2,048 k-points): 14 s on 16 vCPUs (Intel Xeon).", "Our DFT code, r²SCAN single point with electric field gradients (10 atoms, 936 k-points): 35 s on 4 vCPUs (Intel Xeon).", "Our DFT code, r²SCAN single point (10 atoms, 448 k-points): 33 s on 4 vCPUs (Intel Xeon).", "Together these used 8.3 vCPU-minutes."]}}